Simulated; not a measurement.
{"formula": "Co(HSeO3)2·2H2O", "space_group": "P2_1/c", "property": "Bader charges", "method": {"name": "r²SCAN+U+rVV10 (U = 2.3 eV on Co), with Bader's analysis of the density", "program": "our DFT code", "known_error": "In our tests on over 100 crystals, our DFT code's and VASP's mean charges of an element differed by 0.01 e in the median, and by about 0.3 e at most, in perchlorates, where our DFT code's match a calculation with all the electrons."}, "notes": ["Sites are numbered by element in the order of the structure's list, and are given only where an element's atoms differ by 0.05 e or more.", "A Bader charge is not an oxidation state: in a salt it's usually smaller, and in an alloy it also counts how the atoms share the space.", "Our own script averages the atoms' charges, and gives any maximum of the density on a bond between two like atoms of a non-metal or metalloid to those atoms.", "The remaining notes are on the crystal's structure and ground state.", "In our tests on oxides, the gap in r²SCAN with a U missed measured ones by 0.5 eV on average, and was about as often too wide as too narrow.", "r²SCAN+U+rVV10 can choose the wrong magnetic order, or give one to a crystal that really has none."], "caution": "The crystal's structure or ground state is in some doubt; see the notes after the results.", "values": {"mean_charges_e": {"Co": 1.47, "H": 0.64, "Se": 2.08, "O": -1.18}, "charges_of_unlike_sites_e": {"O1": -1.16, "O2": -1.26, "O3": -1.16, "O4": -1.17}, "mean_basin_volumes_Å3": {"Co": 9.3, "H": 1.7, "Se": 15.1, "O": 15.3}}, "structure": {"cell": {"a": 7.067, "b": 6.795, "c": 8.318, "beta": 120.32}, "sites": [["Co", "2a", 0, 0, 0], ["H", "4e", 0.1178, 0.2149, 0.3746], ["H", "4e", 0.2089, 0.161, 0.5853], ["H", "4e", 0.5051, 0.0287, 0.2371], ["Se", "4e", 0.333, 0.7355, 0.39], ["O", "4e", 0.0795, 0.6794, 0.3447], ["O", "4e", 0.2008, 0.2324, 0.0034], ["O", "4e", 0.2896, 0.5669, 0.7545], ["O", "4e", 0.3451, 0.5452, 0.2441]], "relaxed_in": "r²SCAN+U+rVV10 (U = 2.3 eV on Co)", "starting_structure": "a calculated one from the Materials Project"}, "ground_state": {"method": "r²SCAN+U+rVV10", "program": "our DFT code", "energy_above_hull_meV_per_atom": 0, "magnetic_order": "ferromagnetic", "kind_of_order_is_decided_in_this_method": false}, "notes_on_the_results": {"notes": ["The remaining notes are on the crystal's structure and ground state.", "The magnetic order is undecided, since the lowest states are too close to rank with confidence.", "The gap depends on the order: in r²SCAN+U+rVV10 and on the same k-points, another state, with opposed spins and no net moment, has a gap that is 0.17 eV wider."]}, "run_times": {"this_property": ["Our DFT code, r²SCAN+U+rVV10 single point with Bader charges (34 atoms, 120 k-points, spin-polarised): 64 s on 16 vCPUs (AMD EPYC)."]}}